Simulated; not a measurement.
{"formula": "Na4AgF5", "space_group": "Immm", "property": "relaxed structure and formation energy", "method": {"name": "r²SCAN", "program": "dft", "known_error": "On oxides and halides in our tests, it missed measured formation enthalpies by 0.07 eV per atom and volumes by 1% on average. Its competing phases and elements may have used any of our builds. Put on one zero, their energies agreed within 0.13 meV per atom in nine of ten, but about one magnetic run in fifty ended in another state."}, "notes": ["A learned potential took the relaxation's first steps, and DFT finished it. No distortion of lower symmetry was looked for, except any that an order of spins or orbitals brings, so the crystal may be unstable against one.", "The hull is built from a list of measured and predicted phases of these elements, in the same method. Most of those were relaxed by a learned potential and then loosely by DFT, which in a few left the potential's cell as it was.", "In our tests the cohesive energies of 22 transition metals missed by 0.4 eV per atom on average, and a compound carries its elements' errors in proportion.", "A label such as Na1 counts that element's sites, in the structure's order.", "The formation energy is relative to bcc Na, fcc Ag and F₂ molecules.", "Our list of phases has no other structure of this formula, so none was compared.", "r²SCAN puts Cu's and Ag's filled d levels too high, so such a compound's gap is typically 1 to 2 eV too narrow, and can close."], "structure": {"cell": {"a": 3.266, "b": 4.675, "c": 16.746}, "sites": [["Na", "4i", 0, 0, 0.2043], ["Na", "4i", 0, 0, 0.3977], ["Ag", "2a", 0, 0, 0], ["F", "2d", 0.5, 0, 0.5], ["F", "4j", 0.5, 0, 0.1116], ["F", "4j", 0.5, 0, 0.3012]], "relaxed_in": "r²SCAN", "before_relaxation": {"source": "a calculated one, made by putting other elements into a structure from the Materials Project or the Crystallography Open Database and relaxing it with the learned potential PET-OMat", "space_group": "Immm", "cell": {"a": 3.373, "b": 4.771, "c": 16.967}, "sites": [["Na", "4i", 0, 0, 0.2039], ["Na", "4i", 0, 0, 0.3976], ["Ag", "2a", 0, 0, 0], ["F", "2d", 0.5, 0, 0.5], ["F", "4j", 0.5, 0, 0.1108], ["F", "4j", 0.5, 0, 0.3008]]}}, "values": {"formation_energy_eV_per_atom": -2.578, "energy_above_hull_meV_per_atom": 15, "cohesive_energy_eV_per_atom": 3.74, "band_gap_eV": 2.25, "gap_is_direct": false, "least_direct_gap_eV": 3.06, "density_g_per_cm3": 3.83, "volume_Å3_per_atom": 12.78, "magnetic_order": "none", "dimensions_of_bonding": 3, "is_polar": false, "nearest_neighbours_Å": {"Na–F": 2.25, "Ag–F": 2.34}, "neighbours": {"Na1": "6 F (2 at 2.25, 2 at 2.30 and 2 at 2.34 Å) [NaF₆ octahedron]", "Na2": "6 F (2 at 2.30, 2 at 2.34 and 2 at 2.37 Å) [NaF₆ octahedron]", "Ag": "6 F (2 at 2.34 and 4 at 2.48 Å) [AgF₆ octahedron, angles 82 to 98°]", "F1": "2 Ag at 2.34 Å and 4 Na at 2.37 Å", "F2": "4 Na (2 at 2.25 and 2 at 2.34 Å) and 2 Ag at 2.48 Å", "F3": "6 Na (4 at 2.30 and 2 at 2.34 Å)"}, "shortest_distances_of_other_pairs_Å": {"Na–Na": 3.24, "Ag–Ag": 3.27, "Na–Ag": 3.33}, "lowest_mixture_of_other_formulas": [{"formula": "NaF", "space_group": "Fm-3m", "share_of_atoms": 0.6, "formation_energy_eV_per_atom": -2.951, "structure_is_from": "the Materials Project"}, {"formula": "NaAgF2", "space_group": "P6_3/mmc", "share_of_atoms": 0.4, "formation_energy_eV_per_atom": -2.056, "structure_is_by_analogy": true}], "energy_above_that_mixture_meV_per_atom": 15}, "notes_on_the_results": {"notes": ["Through its 6 F, Na1 shares edges with 11 Na and 1 Ag, and corners with 4 Na (Na–F–Na 175 to 180°) and 2 Ag. Through its 6 F, Na2 shares edges with 8 Na and 4 Ag, and corners with 6 Na (Na–F–Na 172 to 180°). Through its 6 F, Ag shares edges with 10 Na and 2 Ag, and corners with 4 Na and 2 Ag (Ag–F–Ag 180°).", "The relaxed crystal is itself among the listed phases, one from Alexandria.", "No moments survive from a start with parallel spins.", "The band gap is indirect, from the zone-boundary point k = (0.5, 0.5, 0.5) to Γ. The least direct gap lies at Γ. Here k is in the reciprocal axes of the conventional cell."]}, "run_times": {"relaxation_and_ground_state": ["The learned potential PET-MAD, first guess at the structure, which DFT may not use (10 atoms): 13 s on 4 vCPUs (Intel Xeon).", "r²SCAN single point, 2 runs (10 atoms): 9 s (80 k-points, spin-polarised) and 10 s (336 k-points) on 4 vCPUs (Intel Xeon).", "r²SCAN relaxation (10 atoms, 80 k-points, 5 steps): 3 s on 16 vCPUs (AMD EPYC).", "r²SCAN single point with band energies (10 atoms, 80 k-points, bands at 92 k-points): 3 s on one H100 GPU.", "r²SCAN single point with band energies, 2 runs (10 atoms, 80 k-points): 6 s (bands at 30 k-points) and 9 s (bands at 19 k-points) on 4 vCPUs.", "Together these used 3.9 vCPU-minutes and 3 s of an H100."]}}